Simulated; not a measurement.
{"formula": "Na3AlF7", "space_group": "P-1", "property": "band gap", "method": {"name": "HSE06, without phonons or spin–orbit coupling", "program": "dft", "known_error": "We have no test on such magnets, and in our tests on 44 magnetic insulators of 3d metals HSE06 missed the measured gap by 0.7 eV on average."}, "notes": ["The least direct gap is taken within one spin.", "HSE06's band edges were sought on its k-mesh, at points where the ground state's bands lie at or near their edges, and where its own levels pointed to a narrower gap. So a place that symmetry doesn't fix is usually taken from those bands, and is only rough.", "Coordinates of k are in the reciprocal axes of the conventional cell.", "The remaining notes are on the crystal's structure and ground state.", "r²SCAN can choose the wrong magnetic order, or give one to a crystal that really has none."], "caution": "The crystal's structure or ground state is in some doubt; see the notes after the results.", "values": {"band_gap_eV": 3.38, "gap_type": "indirect", "valence_top_at": "Γ", "conduction_bottom_at": "zone-boundary point k = (0, 0, 0.5)", "least_direct_gap_eV": 3.46, "least_direct_gap_at": "near k = (0.02, 0.01, 0.08)", "sizes_of_the_largest_moments_within_atomic_spheres_μB": {"F": 0.67}}, "structure": {"cell": {"a": 5.323, "b": 5.478, "c": 5.567, "alpha": 90.11, "beta": 115.91, "gamma": 114.7}, "sites": [["Na", "1a", 0, 0, 0], ["Na", "2i", 0.4712, 0.685, 0.2551], ["Al", "1g", 0, 0.5, 0.5], ["F", "1d", 0.5, 0, 0], ["F", "2i", 0.1326, 0.3185, 0.3545], ["F", "2i", 0.1428, 0.3801, 0.8141], ["F", "2i", 0.3883, 0.7957, 0.6231]], "relaxed_in": "r²SCAN", "starting_structure": "a calculated one from the Alexandria database"}, "ground_state": {"method": "r²SCAN", "program": "dft", "energy_above_hull_meV_per_atom": 57, "band_gap_eV": 1.99, "magnetic_order": "ferromagnetic", "kind_of_order_is_decided_in_this_method": false}, "notes_on_the_results": {"notes": ["Both edges belong to the minority spin.", "The remaining notes are on the crystal's structure and ground state.", "The crystal's relaxation moved far from the starting structure.", "The crystal's relaxation began in space group P1 with 11 atoms in the primitive cell, and ended within 0.03 Å of the higher symmetry of space group P-1.", "The magnetic order is undecided, since the lowest states are too close to rank with confidence.", "The gap depends on the order: in r²SCAN and on the same k-points, another state, with opposed spins and no net moment, has a gap that is 0.05 eV wider."]}, "run_times": {"this_property": ["HSE06 single point with band energies (11 atoms, 4×4×4 k-mesh, bands at 6 k-points, spin-polarised): 48 s on 16 vCPUs (Intel Xeon)."]}}